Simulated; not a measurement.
{"formula": "MgFe2O4", "space_group": "Imma", "property": "the optical frequencies, with the atoms that move in each", "method": {"name": "lattice dynamics at Γ, starting from the crystal as relaxed in PBE+D3", "program": "our DFT code", "run_in": "PBE+D3", "as_run": ["Our DFT code calculated the vibrations at Γ by perturbation theory in PBE+D3, for the relaxed crystal, in its magnetic order."], "in_general": "The harmonic frequencies at the zone centre of the primitive cell are calculated in the ground state's own method and magnetic order, for a metal or an insulator. They leave out the longitudinal shift, anharmonicity and the rest of the zone, so they can't show that a crystal is stable. Against 15 or more crystals' measurements, r²SCAN's and HSE06's highest frequency was typically 2 or 3% off, more if soft. Our DFT code gives the force constants, or VASP the forces on displaced atoms, from which our own scripts take them. The scripts impose the crystal's symmetry and the acoustic sum rule, and find the modes.", "caveats": ["The ground state's runs didn't search the filling of the open d or f shell, so a state of lower energy, perhaps with a gap, may have been missed.", "The real crystal is a cubic spinel that is mostly inverse, with Mg and Fe mixed on the octahedral sites. This is an ordered model of the wholly inverse one, in Imma, whose a and b axes lie at 45° to the cube's."]}, "notes": ["Our DFT code calculated the vibrations at Γ by perturbation theory in PBE+D3, for the relaxed crystal, in its magnetic order."], "caution": "Some of these results are doubtful; see the notes after them.", "values": {"lowest_optical_vibration_at_Γ_in_cm⁻¹": 106, "highest_vibration_at_Γ_without_the_longitudinal_shift_in_cm⁻¹": 623}, "structure": {"cell": {"a": 5.871, "b": 5.962, "c": 8.283}, "sites": [["Mg", "4a", 0, 0, 0], ["Fe", "4c", 0.25, 0.25, 0.25], ["Fe", "4e", 0, 0.25, 0.6216], ["O", "8h", 0, 0.0109, 0.2512], ["O", "8i", 0.2416, 0.25, 0.0142]], "relaxed_in": "PBE+D3", "starting_structure": "a guess, made by putting its elements into the structure of NiFe2O4 from the Materials Project"}, "notes_on_the_results": {"notes": ["Optical vibrations at Γ in cm⁻¹, each with the element that has the largest share of its kinetic energy: 106 (91% Fe), 130 (76% Fe), 176 (89% Fe), 177 (54% Mg), 200 (80% Fe), 201 (78% Fe), 203 (77% Fe), 209 (70% Fe), 228 (43% Fe), 250 (52% Mg), 256 (100% O), 260 (64% Fe), 266 (78% O), 293 (100% O), 301 (100% O), 315 (100% O), 332 (100% O), 353 (47% O), 355 (53% Fe), 369 (68% O), 388 (55% Mg), 389 (53% O), 397 (47% O), 408 (49% Fe), 428 (55% Mg), 430 (89% O), 445 (85% O), 447 (86% O), 461 (72% Mg), 469 (91% O), 482 (84% O), 519 (84% O), 526 (84% O), 530 (91% O), 531 (92% O), 534 (87% O), 539 (92% O), 610 (100% O), 623 (98% O).", "Each element's frequency in cm⁻¹, if one of its atoms moved in every primitive cell, all in step, with the other atoms held, as a root mean square over sites and directions: Mg 348, Fe 264 and O 423. The root mean square of all the frequencies at Γ, with the three acoustic ones as zero, is 373 cm⁻¹."], "on_the_method": {"caveats": ["D3's coefficients change steeply with this crystal's size, which may have given it a false cell, energy, modulus or magnetic order."]}}, "run_times": {"this_calculation": ["Our DFT code, PBE+D3 DFPT Γ-point phonons with their ground state (14 atoms, 576 k-points, spin-polarised): 52 min on 16 vCPUs (Intel Xeon)."]}}